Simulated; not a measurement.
{"formula": "SrNi4In", "space_group": "F-43m", "property": "magnetic moments under pressure", "method": {"name": "r²SCAN, from cells of slightly less and more volume with the shape and atoms relaxed, at 0 K", "program": "dft", "known_error": "In our tests of r²SCAN on three strongly magnetic metals, the net moment's fall with pressure was within 12% of the measured one in two of them, but three times too small in YFe₂, and in 29 crystals whose d ln m/d ln V was 1 or more, another meta-GGA found no magnetic order in half, and typically differed by a factor of two in the rest."}, "caution": "The crystal's structure or ground state is in some doubt; see the notes after the results.", "values": {"log_moment_slope_with_log_volume": 2.39, "hydrostatic_bulk_modulus_GPa": 113}, "structure": {"cell": {"a": 7.127}, "sites": [["Sr", "4a", 0, 0, 0], ["Ni", "16e", 0.623, 0.623, 0.623], ["In", "4c", 0.25, 0.25, 0.25]], "relaxed_in": "r²SCAN", "starting_structure": "a calculated one from the Alexandria database"}, "ground_state": {"method": "r²SCAN", "program": "dft", "energy_above_hull_meV_per_atom": 167, "magnetic_order": "ferromagnetic"}, "notes_on_the_results": {"notes": ["With 2% less and more volume (steps of 0.02 in ln V), and the shape and atoms relaxed, in the same magnetic order, the pressure changes by +2.37 and −2.15 GPa, which is a bulk modulus of 113 GPa.", "The integral of the spin density's size, which is 0.22 μB per atom, changes by −5.02% when squeezed and by +4.54% when stretched, so d ln m/d ln V is 2.39. The net moment changes by −0.033 and +0.029 μB per formula unit.", "The remaining notes are on the crystal's structure and ground state.", "DFT often gives a metal weak moments that the real one lacks, so this one's may not be real."]}, "run_times": {"this_property": ["r²SCAN relaxation in a fixed cell, 3 runs (6 atoms, 1,024 k-points, spin-polarised): from 11 s (1 step) to 18 s (3 steps) on 16 vCPUs (Intel Xeon), summing to 43 s."]}}